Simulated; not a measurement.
{"formula": "Pd12Cu3In", "space_group": "P4/mmm", "property": "orbital make-up of the electronic states", "method": {"name": "r²SCAN, with Löwdin's projections of the states", "program": "our DFT code", "known_error": "In our tests on 61 crystals, our DFT code and VASP agreed within 0.05 eV on a centre and 1 point on a share nine times in ten, but another choice of orbitals often changes a share by 10 to 60% of itself, and typically moves a centre by 0.1 eV, or by 0.3 for an early metal's d and 0.7 for a metal's p."}, "notes": ["Our DFT code projects the states on free atoms' orbitals, made orthogonal by Löwdin's method, and our own script averages over energy, so counts and shares are approximate.", "A shell's centre is the mean energy of the middle 80% of its filled states, over all its element's atoms, and its marks are the means around their 10% and 90% points. Its count includes its share of the bonds, so a formally empty shell has one too.", "Energies are from the Fermi level, and states are counted down to −12 eV, or −17 for In 5s and In 5p. A shell may have gaps between its marks, so its centre is a mean and needn't be a level. Weight in a distant band can pull a mark far out, and the centre too.", "Densities of states are of both spins, and are converged to about 5%, except beside narrow peaks and in dips. Those at the Fermi level are averaged over about 0.1 eV, so beside a steep edge they take in its tail.", "The rest of the states lies in shells that aren't named, such as most elements' outer s, or in no orbital, as between the atoms. Most metals' empty p shells aren't projected on, so their neighbours' counts and shares take in part of that weight.", "These states are calculated without spin–orbit coupling, which would split In 5p."], "values": {"filled_shells": {"Pd 4d": {"electrons_per_atom": 9.3, "centre_eV": -2.63, "lower_mark_eV": -4.6, "upper_mark_eV": -0.7}, "Cu 3d": {"electrons_per_atom": 9.8, "centre_eV": -2.08, "lower_mark_eV": -3.7, "upper_mark_eV": -0.8}, "In 5s": {"electrons_per_atom": 1.1, "centre_eV": -6.39, "lower_mark_eV": -8.1, "upper_mark_eV": -1.3}, "In 5p": {"electrons_per_atom": 1.9, "centre_eV": -3.76, "lower_mark_eV": -5.8, "upper_mark_eV": -1.2}}, "states_at_the_fermi_level_per_eV_per_atom": 0.99, "mean_states_per_eV_per_atom_in_ranges_from_the_fermi_level": {"−1.5 to 0 eV": 1.72, "−0.3 to 0 eV": 1.04, "0 to 0.3 eV": 0.77, "0 to 1.5 eV": 0.37}, "shares_at_the_fermi_level_percent": {"Pd 4d": 84, "Cu 3d": 4, "In 5p": 1, "In 5s": 1, "the rest": 10}, "states_at_the_fermi_level_per_eV_per_atom_of_its_element": {"Pd 4d": 1.11, "Cu 3d": 0.19, "In 5s": 0.15, "In 5p": 0.23}}, "structure": {"cell": {"a": 3.89, "c": 15.431}, "sites": [["Pd", "1a", 0, 0, 0], ["Pd", "1b", 0, 0, 0.5], ["Pd", "2g", 0, 0, 0.2435], ["Pd", "4i", 0, 0.5, 0.1217], ["Pd", "4i", 0, 0.5, 0.3665], ["Cu", "1c", 0.5, 0.5, 0], ["Cu", "2h", 0.5, 0.5, 0.2442], ["In", "1d", 0.5, 0.5, 0.5]], "relaxed_in": "r²SCAN", "starting_structure": "a calculated one from the Alexandria database"}, "ground_state": {"method": "r²SCAN", "program": "our DFT code", "energy_above_hull_meV_per_atom": 18, "magnetic_order": "none"}, "notes_on_the_results": {"notes": ["Within 1.5 eV of the Fermi level the density of states, per eV and atom and averaged over about 0.1 eV, is highest (2.55) at −0.70 eV. Within 1.5 eV of the Fermi level it is lowest (0.18) at the upper end of that range."]}, "run_times": {"this_property": ["Our DFT code, r²SCAN single point with density of states (16 atoms, 243 k-points, 1,445-point k-mesh for the density of states): 56 s on 16 vCPUs (Intel Xeon)."]}}